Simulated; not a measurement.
{"formula": "Cs2TiO(P2O7)", "space_group": "P2_12_12_1", "property": "relaxed structure and formation energy", "method": {"name": "r²SCAN", "program": "dft", "known_error": "On oxides and halides in our tests, it missed measured formation enthalpies by 0.07 eV per atom and volumes by 1% on average. Its competing phases and elements may have used any of our builds. Put on one zero, their energies agreed within 0.13 meV per atom in nine of ten, but about one magnetic run in fifty ended in another state."}, "notes": ["A learned potential took the relaxation's first steps, and DFT finished it. No distortion of lower symmetry was looked for, except any that an order of spins or orbitals brings, so the crystal may be unstable against one.", "The hull is built from a list of measured and predicted phases of these elements, in the same method. Most of those were relaxed by a learned potential and then loosely by DFT, which in a few left the potential's cell as it was.", "In our tests the cohesive energies of 22 transition metals missed by 0.4 eV per atom on average, and a compound carries its elements' errors in proportion.", "A label such as Cs1 counts that element's sites, in the structure's order.", "The formation energy is relative to bcc Cs, ω-Ti (lower in r²SCAN than its usual form), black P (measured enthalpies usually start from red P or else from white P, which lies higher) and O₂ molecules.", "In a wide-gap oxide of Ti, V, Nb, Ta, Mo or W, the gap in r²SCAN is typically 0 to 15% below the measured edge of absorption, by our tests."], "values": {"formation_energy_eV_per_atom": -2.677, "energy_above_hull_meV_per_atom": 5, "cohesive_energy_eV_per_atom": 5.41, "band_gap_eV": 4.07, "gap_is_direct": true, "least_direct_gap_eV": 4.07, "density_g_per_cm3": 3.58, "volume_Å3_per_atom": 17.98, "magnetic_order": "none", "dimensions_of_bonding": 3, "is_polar": false, "nearest_neighbours_Å": {"P–O": 1.49, "Ti–O": 1.65, "Cs–O": 3.0}, "neighbours": {"Cs1 and Cs2": "9 O at 3.00 to 3.55 Å [more O from 3.82 Å]", "Ti": "5 O (1 at 1.65 and 4 at 1.97 to 2.00 Å) [TiO₅ square pyramid]", "P1 and P2": "4 O at 1.49 to 1.63 Å", "O1 and O3": "1 P at 1.49 Å and 3 Cs at 3.00 to 3.32 Å", "O2, O4 and O5": "1 P at 1.53 to 1.54 Å, 1 Ti at 1.97 to 2.00 Å (P–O–Ti 134 to 154°) and 2 Cs at 3.32 to 3.52 Å", "O6": "1 P at 1.54 Å, 1 Ti at 1.99 Å (P–O–Ti 137°) and 1 Cs at 3.33 Å", "O7": "1 Ti at 1.65 Å and 3 Cs (1 at 3.04, 1 at 3.12 and 1 at 3.36 Å)", "O8": "2 P at 1.62 and 1.63 Å (128° apart) and 2 Cs at 3.22 and 3.55 Å"}, "shortest_distances_of_other_pairs_Å": {"Cs–P": 3.7}, "lowest_mixture_of_other_formulas": [{"formula": "CsTiO(PO4)", "space_group": "Pna2_1", "share_of_atoms": 0.615, "formation_energy_eV_per_atom": -2.825, "structure_is_by_analogy": true}, {"formula": "CsPO3", "space_group": "P2_1/c", "share_of_atoms": 0.385, "formation_energy_eV_per_atom": -2.452, "structure_is_from": "the Materials Project"}], "energy_above_that_mixture_meV_per_atom": 5}, "measured": ["Measured at an unlisted temperature: a = 7.275 Å, b = 9.452 Å and c = 13.569 Å (Acta Crystallographica C 47, 698, 1991; COD 1008552). The relaxed volume is 0.2% larger. In the measured cell, the relaxed fractional coordinates put every atom within 0.12 Å of its measured place.", "Measured: volume 17.94 Å³/atom (diffraction)."], "structure": {"cell": {"a": 7.249, "b": 9.374, "c": 13.756}, "sites": [["Cs", "4a", 0.2252, 0.113, 0.4167], ["Cs", "4a", 0.2309, 0.6574, 0.5989], ["Ti", "4a", 0.2479, 0.7526, 0.1991], ["P", "4a", 0.0192, 0.5284, 0.3436], ["P", "4a", 0.0798, 0.4967, 0.8386], ["O", "4a", 0.0267, 0.4219, 0.9297], ["O", "4a", 0.0262, 0.1335, 0.6844], ["O", "4a", 0.0449, 0.0581, 0.0558], ["O", "4a", 0.0601, 0.6648, 0.2852], ["O", "4a", 0.0833, 0.4012, 0.7476], ["O", "4a", 0.1078, 0.9326, 0.2175], ["O", "4a", 0.1919, 0.6954, 0.0897], ["O", "4a", 0.2113, 0.4404, 0.3467]], "relaxed_in": "r²SCAN", "before_relaxation": {"source": "a measured one from the Crystallography Open Database", "space_group": "P2_12_12_1", "cell": {"a": 7.275, "b": 9.452, "c": 13.569}, "sites": [["Cs", "4a", 0.2313, 0.1145, 0.412], ["Cs", "4a", 0.2364, 0.6616, 0.5997], ["Ti", "4a", 0.2473, 0.7536, 0.2019], ["P", "4a", 0.0248, 0.5249, 0.3454], ["P", "4a", 0.0714, 0.4955, 0.8408], ["O", "4a", 0.0161, 0.4285, 0.9346], ["O", "4a", 0.0326, 0.1283, 0.6895], ["O", "4a", 0.04, 0.0518, 0.0532], ["O", "4a", 0.0604, 0.6618, 0.287], ["O", "4a", 0.0785, 0.394, 0.7513], ["O", "4a", 0.0977, 0.9272, 0.2181], ["O", "4a", 0.1976, 0.6951, 0.0909], ["O", "4a", 0.2198, 0.4401, 0.3471]]}}, "notes_on_the_results": {"notes": ["Through its 5 O, Ti shares corners with 4 P. Through its 4 O, each P shares corners with 2 Ti and 1 P (P–O–P 128°). That count leaves out Cs.", "Another structure of this formula, one from the Materials Project in space group Pnma, lies 3 meV per atom above the crystal, which counts as a tie, and has nearly the same volume.", "The relaxed crystal is itself among the listed phases, one from the Materials Project, and the Materials Project or the COD lists a sample in its space group.", "No moments survive from a start with parallel spins.", "The band gap is direct, at Γ."]}, "run_times": {"relaxation_and_ground_state": ["The learned potential PET-MAD, first guess at the structure, which DFT may not use (52 atoms): 24 s on 4 vCPUs (AMD EPYC).", "r²SCAN single point, 2 runs (52 atoms): 27 s (12 k-points, spin-polarised) and 40 s (48 k-points) on 16 vCPUs (Intel Xeon).", "r²SCAN relaxation (52 atoms, 12 k-points, 7 steps): 40 s on 16 vCPUs (Intel Xeon).", "r²SCAN single point with band energies, 2 runs (52 atoms, 12 k-points): 11 s (bands at 5 k-points) and 59 s (bands at 50 k-points) on 16 vCPUs.", "Together these used 49 vCPU-minutes."]}}